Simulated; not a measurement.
{"formula": "Ba3YSb3", "space_group": "C2/c", "property": "dielectric response", "method": {"name": "r²SCAN perturbation theory for the field, and r²SCAN+rVV10 finite displacements for the vibrations, at 0 K", "program": "dft", "known_error": "In our tests against measurements, in r²SCAN, electronic permittivities of main-group and closed-shell compounds were typically 4% too high (65 crystals), and static ones under 20 were 4% off (85, mostly measured at room temperature)."}, "notes": ["In our tests on crystals that have gaps under 1.5 eV and no Pb or Bi, the electronic permittivity was up to 40% off.", "The indices and the reflectance, at normal incidence, hold well below the gap and above the vibrations, and the polarisability is by Clausius and Mossotti's relation. A single permittivity is a mean over directions, and the single index and the reflectance follow from the mean electronic permittivity. The principal indices are listed lowest first, and the birefringence is their spread.", "Tensors have x along a and y in the plane of a and b, and a Born tensor is that of the atom at its site's listed position, with a row for each direction of the field. An element's sites are numbered in the structure's order.", "The listed frequencies are harmonic, at Γ and transverse, with each degenerate set given once. Stability away from Γ wasn't calculated.", "The values leave out spin–orbit coupling.", "The remaining notes are on the crystal's structure and ground state.", "Without spin–orbit coupling, a narrow gap in r²SCAN+rVV10 of a compound of Sb, Te, Hg or Tl can be too wide as well as too narrow."], "caution": "Some of these results are doubtful; see the notes after them.", "values": {"static_permittivity": 19.9, "electronic_permittivity": 10.5, "ionic_permittivity": 9.31, "refractive_index": 3.25, "principal_refractive_indices": [3.125, 3.173, 3.436], "birefringence": 0.311, "reflectance_below_the_gap": 0.28, "electronic_polarisability_Å3_per_formula_unit": 49.1, "static_permittivity_tensor": [[21.6, 0, 0.3], [0, 19.2, 0], [0.3, 0, 18.7]], "electronic_permittivity_tensor": [[11.8, 0, 0.1], [0, 9.77, 0], [0.1, 0, 10.1]], "born_charges_e": [{"site": "Ba1", "mean": 2.71, "tensor": [[3.1, 0.4, 0.48], [0.41, 2.06, -0.63], [0.37, -0.3, 2.96]]}, {"site": "Ba2", "mean": 2.43, "tensor": [[2.38, -0.62, 0.16], [-0.48, 2.57, -0.16], [0.17, -0.29, 2.33]]}, {"site": "Y", "mean": 3.12, "tensor": [[3.08, 0, -0.65], [0, 3.01, 0], [-0.9, 0, 3.27]]}, {"site": "Sb1", "mean": -3.5, "tensor": [[-3.37, 0, -0.17], [0, -3.99, 0], [0.13, 0, -3.14]]}, {"site": "Sb2", "mean": -3.59, "tensor": [[-3.79, 0.29, 0.01], [0.15, -3.11, 0.34], [0.03, 0.46, -3.87]]}], "infrared_active_frequencies_cm-1": [31, 53, 60, 66, 67, 71, 77, 81, 82, 89, 90, 97, 98, 100, 103, 110, 124, 125, 132, 162, 162], "permittivity_that_each_adds": [0.22, 0.13, 0.18, 0.01, 0.0, 0.14, 0.41, 0.14, 1.2, 0.28, 0.52, 1.79, 0.24, 0.03, 0.98, 0.3, 1.48, 0.01, 0.36, 0.42, 0.46], "other_optical_frequencies_cm-1": [39, 56, 68, 70, 72, 80, 80, 86, 91, 98, 101, 105, 108, 122, 124, 134, 160, 162], "highest_polar_longitudinal_frequency_cm-1": 178}, "structure": {"cell": {"a": 10.601, "b": 13.646, "c": 8.612, "beta": 119.89}, "sites": [["Ba", "4a", 0, 0, 0], ["Ba", "8f", 0.1668, 0.2925, 0.1966], ["Y", "4e", 0, 0.5591, 0.25], ["Sb", "4e", 0, 0.7873, 0.25], ["Sb", "8f", 0.2017, 0.4312, 0.5707]], "relaxed_in": "r²SCAN+rVV10", "starting_structure": "a guess, made by putting other elements into another crystal's structure, and relaxing or resizing it with learned potentials"}, "ground_state": {"method": "r²SCAN+rVV10", "program": "dft", "energy_above_hull_meV_per_atom": 0, "magnetic_order": "none"}, "notes_on_the_results": {"notes": ["The least direct gap is only 0.73 eV in r²SCAN+rVV10, whose gaps are usually too narrow, so the electronic permittivity and the figures that grow with it may be too large. In our tests r²SCAN's ε∞ was 7% above measurement in GaAs, but 29% in Cu₂O, whose band edge has d states.", "Of the 9.31 that the ions add to the mean permittivity, 1.79 comes from the vibration at 97 cm⁻¹ (kinetic energy 62% Ba and 35% Sb), 1.48 from that at 124 cm⁻¹ (65% Y and 28% Sb) and 1.20 from that at 82 cm⁻¹ (69% Ba and 28% Sb). The lowest vibration that adds 0.1 or more is at 31 cm⁻¹ (56% Ba, 34% Sb and 10% Y), and adds 0.22. The polar vibrations' mean frequency, weighted by what each adds and taken over inverse squares, is 87 cm⁻¹.", "The lowest optical vibration's kinetic energy is 56% Ba, 34% Sb and 10% Y, and the highest one's 73% Y and 25% Sb.", "The structure's symmetry forbids piezoelectricity."]}, "run_times": {"this_property": ["r²SCAN+rVV10 finite-difference Γ-point phonons with their ground state (14 atoms, 80 k-points): 2.5 min on 16 vCPUs (AMD EPYC).", "r²SCAN DFPT permittivity and Born charges with their ground state (14 atoms, 80 k-points, further k-points of its own for the field's response): 3.6 min on 16 vCPUs (Intel Xeon).", "Together these used 98 vCPU-minutes."]}}